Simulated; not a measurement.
{"formula": "MnPtF6", "space_group": "R-3", "property": "dielectric response", "method": {"name": "r²SCAN+U (U = 1.7 eV on Mn) finite displacements for the vibrations and the Born charges, by forces and Berry phases, and HSE06 perturbation theory for the electronic permittivity, at 0 K, in its magnetic order and averaged over that order's domains", "program": "dft", "known_error": "In our tests of this method on magnetic insulators in which HSE06 gave a value, most of them with a U, the electronic permittivity was typically 5% from the measured one (12 crystals, whose mean errors reached 10%), and the static one typically 7% (15, many measured at room temperature, whose mean errors reached 21%)."}, "notes": ["Perturbation theory here doesn't take r²SCAN with spin, so the electronic permittivity is HSE06's, on the same structure.", "The indices and the reflectance, at normal incidence, hold well below the gap and above the vibrations, and the polarisability is by Clausius and Mossotti's relation. A single permittivity is a mean over directions, and the single index and the reflectance follow from the mean electronic permittivity. The principal indices are listed lowest first, and the birefringence is their spread.", "Tensors have x along a and y in the plane of a and b, and a Born tensor is that of the atom at its site's listed position, with a row for each direction of the field.", "The listed frequencies are harmonic, at Γ and transverse, with each degenerate set given once. Stability away from Γ wasn't calculated.", "The values leave out spin–orbit coupling.", "The remaining notes are on the crystal's structure and ground state.", "In our tests on five chlorides and bromides, the gap in r²SCAN with a U was up to 1.5 eV too narrow. We have tested no fluoride, whose gap may be several eV too narrow.", "r²SCAN+U can choose the wrong magnetic order, or give one to a crystal that really has none."], "values": {"static_permittivity": 5.32, "electronic_permittivity": 2.94, "ionic_permittivity": 2.39, "refractive_index": 1.71, "principal_refractive_indices": [1.696, 1.696, 1.748], "birefringence": 0.052, "reflectance_below_the_gap": 0.069, "electronic_polarisability_Å3_per_formula_unit": 9.92, "static_permittivity_tensor": [[5.1, 0, 0], [0, 5.1, 0], [0, 0, 5.77]], "electronic_permittivity_tensor": [[2.88, 0, 0], [0, 2.88, 0], [0, 0, 3.06]], "born_charges_e": [{"site": "Mn", "mean": 2.72, "tensor": [[2.61, -0.2, 0], [0.2, 2.61, 0], [0, 0, 2.96]]}, {"site": "Pt", "mean": 3.18, "tensor": [[3.15, 0.55, 0], [-0.55, 3.15, 0], [0, 0, 3.23]]}, {"site": "F", "mean": -0.98, "tensor": [[-0.94, -0.55, 0.61], [-0.43, -0.98, 0.53], [0.53, 0.62, -1.03]]}], "infrared_active_frequencies_cm-1": [182, 188, 219, 251, 318, 321, 554, 557], "permittivity_that_each_adds": [0.76, 0.51, 0.01, 0.03, 0.08, 0.2, 0.5, 0.29], "other_optical_frequencies_cm-1": [124, 196, 222, 235, 561, 567], "highest_polar_longitudinal_frequency_cm-1": 637}, "structure": {"cell": {"a": 5.083, "c": 14.201}, "sites": [["Mn", "3a", 0, 0, 0], ["Pt", "3b", 0, 0, 0.5], ["F", "18f", 0.0152, 0.3641, 0.2472]], "relaxed_in": "r²SCAN+U (U = 1.7 eV on Mn)", "starting_structure": "a measured one from the Crystallography Open Database"}, "ground_state": {"method": "r²SCAN+U", "program": "dft", "energy_above_hull_meV_per_atom": 0, "magnetic_order": "antiferromagnetic"}, "notes_on_the_results": {"notes": ["Of the 2.39 that the ions add to the mean permittivity, 0.76 comes from the vibration at 182 cm⁻¹ (kinetic energy 62% Mn and 28% F), 0.51 from that at 188 cm⁻¹ (58% Mn and 37% F) and 0.50 from that at 554 cm⁻¹ (84% F and 15% Pt). The polar vibrations' mean frequency, weighted by what each adds and taken over inverse squares, is 234 cm⁻¹.", "The lowest optical vibration's kinetic energy is 100% F, and the highest one's 100% F.", "The structure's symmetry forbids piezoelectricity.", "For comparison, the crystal was relaxed again and calculated wholly in PBEsol, with a U of 3.9 eV on Mn. Its volume there is 2.2% larger. That gives a mean electronic permittivity of 3.27 and a static one of 5.80, with the lowest vibration at 112 cm⁻¹. That relaxation, and any run in PBEsol with phonons or Berry phases, count in this record's times, but not in its values."]}, "run_times": {"this_property": ["r²SCAN+U finite-difference Γ-point phonons with their ground state (16 atoms, 80 k-points, spin-polarised): 21 min on 16 vCPUs (AMD EPYC).", "r²SCAN+U single point with Berry-phase polarisation, 25 runs (16 atoms, 144 k-points, spin-polarised): 50 to 96 s each on 16 vCPUs (AMD EPYC), summing to 34 min.", "HSE06 single point (16 atoms, 24 k-points, spin-polarised): 30 s on 16 vCPUs (AMD EPYC).", "HSE06 DFPT permittivity and Born charges with their ground state (16 atoms, 24 k-points, spin-polarised): 8.9 min on 32 vCPUs (AMD EPYC).", "PBEsol+U single point (16 atoms, 48 k-points, spin-polarised): 13 s on 4 vCPUs (AMD EPYC).", "PBEsol+U single point (16 atoms, 196 k-points, spin-polarised): 16 s on 16 vCPUs (AMD EPYC).", "PBEsol+U relaxation (16 atoms, 48 k-points, spin-polarised, 7 steps): 14 s on 16 vCPUs (AMD EPYC).", "PBEsol+U single point with band energies, 2 runs (16 atoms, 196 k-points, spin-polarised): 18 s (bands at 66 k-points) and 25 s (bands at 133 k-points) on 16 vCPUs (AMD EPYC).", "PBEsol+U DFPT Γ-point phonons, permittivity and Born charges with their ground state (16 atoms, 80 k-points, 96-point k-mesh for the field's response in a reduced basis, spin-polarised): 23 min on 16 vCPUs (AMD EPYC).", "Together these used 26 vCPU-hours."]}}